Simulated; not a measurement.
{"formula": "TiCrB", "space_group": "C2/m", "property": "orbital make-up of the electronic states", "method": {"name": "r²SCAN, with Löwdin's projections of the states", "program": "our DFT code", "known_error": "In our tests on 61 crystals, our DFT code and VASP agreed within 0.05 eV on a centre and 1 point on a share nine times in ten, but another choice of orbitals often changes a share by 10 to 60% of itself, and typically moves a centre by 0.1 eV, or by 0.3 for an early metal's d and 0.7 for a metal's p."}, "notes": ["Our DFT code projects the states on free atoms' orbitals, made orthogonal by Löwdin's method, and our own script averages over energy, so counts and shares are approximate.", "A shell's centre is the mean energy of the middle 80% of its filled states, over all its element's atoms, and its marks are the means around their 10% and 90% points. Its count includes its share of the bonds, so a formally empty shell has one too.", "Energies are from the Fermi level, and states are counted down to −17 eV. A shell may have gaps between its marks, so its centre is a mean and needn't be a level. Weight in a distant band can pull a mark far out, and the centre too.", "Densities of states are of both spins, and are converged to about 5%, except beside narrow peaks and in dips. Those at the Fermi level are averaged over about 0.1 eV, so beside a steep edge they take in its tail.", "The rest of the states lies in shells that aren't named, such as most elements' outer s, or in no orbital, as between the atoms. Most metals' empty p shells aren't projected on, so their neighbours' counts and shares take in part of that weight.", "The remaining notes are on the crystal's structure and ground state.", "r²SCAN puts the magnetic metals Cr, Fe and Co too low in energy beside many of their compounds, so one that has been made can seem unstable, most of all where that element is among its competing phases."], "values": {"filled_shells": {"Ti 3d": {"electrons_per_atom": 2.8, "centre_eV": -1.69, "lower_mark_eV": -5.0, "upper_mark_eV": -0.3}, "Cr 3d": {"electrons_per_atom": 5.1, "centre_eV": -1.81, "lower_mark_eV": -4.1, "upper_mark_eV": -0.5}, "B 2p": {"electrons_per_atom": 2.7, "centre_eV": -3.26, "lower_mark_eV": -6.3, "upper_mark_eV": -1.0}}, "states_at_the_fermi_level_per_eV_per_atom": 0.56, "mean_states_per_eV_per_atom_in_ranges_from_the_fermi_level": {"−1.5 to 0 eV": 0.95, "−0.3 to 0 eV": 0.73, "0 to 0.3 eV": 0.42, "0 to 1.5 eV": 0.49}, "shares_at_the_fermi_level_percent": {"Cr 3d": 42, "Ti 3d": 42, "B 2p": 8, "the rest": 8}, "states_at_the_fermi_level_per_eV_per_atom_of_its_element": {"Ti 3d": 0.71, "Cr 3d": 0.72, "B 2p": 0.13}}, "structure": {"cell": {"a": 8.612, "b": 3.079, "c": 5.964, "beta": 124.3}, "sites": [["Ti", "4i", 0.0844, 0, 0.3298], ["Cr", "4i", 0.3072, 0, 0.9184], ["B", "4i", 0.3819, 0, 0.3493]], "relaxed_in": "r²SCAN", "starting_structure": "a calculated one from the Alexandria database"}, "ground_state": {"method": "r²SCAN", "program": "our DFT code", "energy_above_hull_meV_per_atom": 107, "magnetic_order": "none"}, "notes_on_the_results": {"notes": ["Within 1.5 eV of the Fermi level the density of states, per eV and atom and averaged over about 0.1 eV, is highest (1.27) at the lower end of that range. Within 1.5 eV of the Fermi level it is lowest (0.28) at +0.50 eV."]}, "run_times": {"this_property": ["Our DFT code, r²SCAN single point with density of states (6 atoms, 13×13×13 k-mesh, 24×24×24 k-mesh for the density of states): 30 s on 16 vCPUs (AMD EPYC)."]}}